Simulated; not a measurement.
{"formula": "Cs2VI5", "space_group": "Fmm2", "property": "band gap", "method": {"name": "HSE06, without phonons or spin–orbit coupling, but for the values that name the coupling", "program": "dft", "known_error": "In our tests on 44 magnetic insulators of 3d metals, HSE06 missed the measured gap, mostly an edge of absorption, by 0.7 eV on average, and was usually too wide."}, "notes": ["Whether the gap is direct is judged in the zone of the magnetic cell, which is twice as large as the crystal's primitive cell and folds its bands.", "HSE06 can hold up moments and open a false gap in a compound that is really a metal, as many with one d electron or a mixed valence are.", "That is with the moments along c, and is only an estimate, since a magnet's band edges may be other states in the two methods.", "The remaining notes are on the crystal's structure and ground state.", "r²SCAN+U+rVV10 can choose the wrong magnetic order, or give one to a crystal that really has none."], "structure": {"cell": {"a": 11.754, "b": 12.067, "c": 10.609}, "sites": [["Cs", "8b", 0.25, 0.25, 0], ["V", "4a", 0, 0, 0.2073], ["I", "4a", 0, 0, 0.9639], ["I", "8c", 0, 0.2303, 0.2402], ["I", "8d", 0.2234, 0, 0.2663]], "relaxed_in": "r²SCAN+U+rVV10 (U = 1 eV on V)", "starting_structure": "a calculated one from the Alexandria database"}, "values": {"band_gap_eV": 1.95, "gap_type": "direct", "least_direct_gap_eV": 1.95, "band_gap_with_spin_orbit_eV": 1.87, "sizes_of_the_largest_moments_within_atomic_spheres_μB": {"V": 1.94}}, "ground_state": {"method": "r²SCAN+U+rVV10", "program": "dft", "energy_above_hull_meV_per_atom": 62, "band_gap_eV": 1.07, "band_gap_with_spin_orbit_eV": 0.99, "magnetic_order": "antiferromagnetic"}, "notes_on_the_results": {"notes": ["The gap with spin–orbit coupling is HSE06's, less the 0.08 eV that the coupling takes from the gap in r²SCAN+U+rVV10 on this structure."]}, "run_times": {"this_property": ["HSE06 single point with band energies (16 atoms, 16 k-points, bands at 4 k-points, spin-polarised): 1.8 min on 32 vCPUs (Intel Xeon)."]}}